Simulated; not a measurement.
{"formula": "Sr2Pt2Al", "space_group": "C2/c", "property": "plasma frequency and Fermi velocity", "method": {"name": "r²SCAN", "program": "The DFT code and BoltzTraP2 26.3.1", "known_error": "In our tests on 28 metals, its plasma frequencies missed the measured ones by 13% in the median and were mostly too high, most of all in the magnets Fe and FeSn, at 1.7 and 2.6 times the measured."}, "notes": ["The sums over the Fermi surface are at 300 K, without spin–orbit coupling. The plasma frequency is Drude's, unscreened. All electrons are taken to have one mean free path λ, which isn't calculated. Correlations that make electrons heavier are left out."], "caution": "Some of these results are doubtful; see the notes after them.", "structure": {"cell": {"a": 10.1, "b": 6.063, "c": 7.911, "beta": 101.29}, "sites": [["Sr", "8f", 0.1498, 0.1281, 0.1471], ["Pt", "8f", 0.1275, 0.3685, 0.5043], ["Al", "4e", 0, 0.598, 0.25]], "relaxed_in": "r²SCAN", "starting_structure": "a calculated one, made by putting other elements into a structure from the Materials Project or the Crystallography Open Database and relaxing it with the learned potential PET-OMat"}, "values": {"plasma_frequency_eV": 2.11, "rms_fermi_velocity_1e5_m_per_s": 3.88, "resistivity_times_mean_free_path_1e-16_ohm_m2": 49.8, "lowest_plasma_frequency_eV": 1.66, "highest_plasma_frequency_eV": 2.74, "resistivity_times_mean_free_path_along_best_axis_1e-16_ohm_m2": 33.5, "resistivity_times_mean_free_path_along_worst_axis_1e-16_ohm_m2": 68.5}, "ground_state": {"method": "r²SCAN", "program": "dft", "energy_above_hull_meV_per_atom": 0, "magnetic_order": "none"}, "notes_on_the_results": {"notes": ["The plasma frequency is 2.74 eV at 17° from c, 1.77 at 17° from the normal to the bc plane and 1.66 along b, with a root mean square of 2.11. On their own k-mesh, these sums have 0.27 states per eV and atom at the Fermi level.", "The resistivity times λ is 33.5 × 10⁻¹⁶ Ω m² at 21° from c, 63.3 at 10° from [101] and 68.5 along b, with a harmonic mean of 49.8.", "A check of the slopes at some points suggests that the interpolation makes the plasma frequency about 3% too low."]}, "run_times": {"this_property": ["r²SCAN single point with band energies, 25 runs (10 atoms, 192 k-points): from 13 s (bands at 88 k-points) to 49 s (bands at 1,324 k-points) on 16 vCPUs (AMD EPYC), summing to 13 min.", "BoltzTraP2, band interpolation and Boltzmann transport, 4 runs (10 atoms, 6 bands): from 3 s (88 irreducible k-points) to 17 s (1,783 irreducible k-points) on 4 vCPUs (Intel Xeon), summing to 27 s.", "BoltzTraP2, band interpolation and Boltzmann transport, 2 runs (10 atoms, 6 bands): 53 s (4,991 irreducible k-points) and 12 min (14,573 irreducible k-points) on 32 vCPUs.", "Together these used 10 vCPU-hours."]}}